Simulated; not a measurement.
{"formula": "Rb3Ca2RhO6", "space_group": "C2/m", "property": "magnetic ground state among collinear orders", "method": {"name": "r²SCAN", "program": "dft", "known_error": "On insulators without a U in our tests, it told rightly whether a magnet has a net moment or is an antiferromagnet in 124 of 135, missed measured ordered moments by 0.4 μB on average, and gave an order to 9 of 22 that really have none. Its competing phases and elements may have used any of our builds. Put on one zero, their energies agreed within 0.13 meV per atom in nine of ten, but about one magnetic run in fifty ended in another state."}, "notes": ["The moments are spins alone, and a site's is that within a sphere whose radius is about 0.4 of its atom's shortest bond. That holds only a third to three quarters of a 4d or 5d ion's spin.", "A label such as O1 counts that element's sites, in the structure's order."], "caution": "Some of these results are doubtful; see the notes after them.", "values": {"magnetic_order": "ferromagnetic", "kind_of_order_is_decided_in_this_method": false, "net_moment_μB_per_formula_unit": 2.0, "magnetisation_T": 0.12, "site_moments_μB": {"Rh": 0.98, "O1": 0.07, "O2": [0.21, 0.07]}, "list_of_orders_from_another_structure_or_filling": [{"order": "spins opposed in half of the Rh–Rh pairs at 5.84 Å and none at 6.64 Å", "energy_meV_per_magnetic_atom": -1.4}, {"order": "parallel spins", "energy_meV_per_magnetic_atom": 0}, {"order": "spins opposed in 3/4 of the Rh–Rh pairs at 5.84 Å and half at 6.64 Å", "energy_meV_per_magnetic_atom": 3.7}, {"order": "spins opposed in none of the Rh–Rh pairs at 5.84 Å and all at 6.64 Å", "energy_meV_per_magnetic_atom": 3.8}, {"order": "spins opposed in all of the Rh–Rh pairs at 5.84 Å and all at 6.64 Å", "energy_meV_per_magnetic_atom": 5.9}]}, "structure": {"cell": {"a": 5.869, "b": 10.101, "c": 6.637, "beta": 107.09}, "sites": [["Rb", "2a", 0, 0, 0], ["Rb", "4g", 0, 0.3315, 0], ["Ca", "4h", 0, 0.1653, 0.5], ["Rh", "2d", 0, 0.5, 0.5], ["O", "4i", 0.2661, 0, 0.6792], ["O", "8j", 0.2014, 0.3567, 0.6733]], "relaxed_in": "r²SCAN", "starting_structure": "a calculated one from the Alexandria database"}, "ground_state": {"method": "r²SCAN", "program": "dft", "energy_above_hull_meV_per_atom": 35}, "notes_on_the_results": {"notes": ["Opposed spins lay about as low or lower in the rougher runs, and that order may not have been relaxed in the structure by which parallel spins then gained, so the kind of order isn't decided.", "By their coarse meshes of k-points, the list's energies can be several meV off.", "The runs in the list of orders had another structure, spin state or filling of the orbitals than the ground state, so their energies don't measure the coupling of its spins.", "This is the lowest state found from eight collinear starts. The list's distances and energies, per Rh, are from rougher runs with fewer k-points, on the structure to which parallel spins first relaxed. With the two compared states relaxed and with the full k-points, the best other state lies 1.1 meV per Rh higher. The list leaves out further states, from +7.6 up.", "Parallel spins gain 48 meV per Rh by a distortion that changes the crystal's symmetry, to which an opposed order led, and the comparison allows for that.", "A distortion to a lower symmetry strains the crystal by up to 0.5% and shifts atoms by up to 0.05 Å, which is averaged out in the structure that is given. Before that averaging, Rh has 6 O (2 at 1.95 and 4 at 2.06 Å).", "Without a U, the gap in r²SCAN of a compound with moments on an open d shell can be several times too narrow.", "The ground state leaves out spin–orbit coupling, which is strong on Rh, and can change or remove the moments, and with them the order and any gap."]}}